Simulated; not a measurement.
{"material": "amorphous SiO₂/largely crystalline HfO₂ with an oxide layer of 75% Sr and 25% Mg", "family": "dipole layers between amorphous silica and largely crystalline hafnia", "design": {"dopant": "Mg", "codopant": "Sr", "share": 75}, "added_cations_1e14_per_cm2": {"Mg": 1.81, "Sr": 5.44}, "method": "Learned potentials made this structure. NEP89 quenched the two films, and PET-MAD relaxed them, and then, with every mass set to 25 u, melted the middle of the stack at 5000 K, held it at 3200 K for 4.5 ps, cooled it to 1400 K in 9 ps and then to 100 K, and relaxed it. r²SCAN at 500 eV (PAW, Γ point, dipole correction) then relaxed it for up to 12 steps, towards 0.12 eV/Å. Atoms tagged 0 stayed where the potentials put them, and those tagged 2 moved as one body. The undoped stacks' and crystalline oxides' values were calculated beforehand in the DFT code, with the same PAW files. A threshold shift is the vacuum step of a blank, which is the same stack with a layer of HfO₂, less this stack's.", "check_against_measurements": "This method missed its check: for six elements, differences between mean shifts were 0.32 V off, where 0.25 was allowed and predicting no change gives 0.44. That supports a large change's direction, and not its size. The other quantities are unchecked. Measured with Sr alone, in other stacks: the most negative of five caps of unknown dose (Kirsch et al., Applied Physics Letters, 2008), whose shifts were 0.25 to 0.6 V in size (Sivasubramani et al., VLSI Symposium 2007).", "limits": "There is no silicon channel, gate metal or fixed charge, and the layer was put at the interface by hand. The potentials have no explicit long-range electrostatics. PET-MAD's energies favour large dipoles more than r²SCAN's do, so it probably exaggerates differences between layers. The slab's free faces can set its gap. The melt's height is fixed by an assumed volume for each oxide, which the added thickness mostly repeats.", "note": "This is one small glass. Its step scatters from glass to glass by 0.6 to 1.2 V, depending on the layer, so only the mean of many is a prediction. A state's shares are as the DFT code divides it among the atoms, and another division would give other shares.", "zero_of_the_shifts": "The blank only adds HfO₂ to HfO₂, which should shift nothing, yet its vacuum step lies 0.26 ± 0.05 V from that of the stack with no layer, for an unknown cause. So the zero of these shifts is unsure by about that much, and those from the blank were mostly more negative than the measured ones.", "threshold_shift_of_all_cells_V": {"mean": -1.016, "standard_error": 0.078, "cells": 127, "mean_from_the_stack_with_no_layer": -0.744}, "r2SCAN": {"vacuum_step_hafnia_less_silica_eV": 0.298, "slab_gap_eV": 3.495, "highest_filled_state_shares": {"O": 0.94, "Si": 0.0, "Hf": 0.04, "Mg": 0.0, "Sr": 0.01}, "lowest_empty_state_shares": {"O": 0.66, "Si": 0.32, "Hf": 0.0, "Mg": 0.0, "Sr": 0.02}, "threshold_shift_V": -1.818, "largest_force_left_eV_per_angstrom": 0.101, "dopants": {"Mg": {"effective_coordination_number": 4.51, "oxygen_bond_angstrom": 2.011, "share_of_its_oxygens_on_Si": 0.57, "share_of_its_oxygens_on_Hf": 0.57}, "Sr": {"effective_coordination_number": 5.69, "oxygen_bond_angstrom": 2.57, "share_of_its_oxygens_on_Si": 0.52, "share_of_its_oxygens_on_Hf": 0.48}}, "Si_O_Si_bridges": 44, "oxygens_on_one_Si": 8, "O_O_bonds": 0}, "structure_from_the_learned_potentials": {"cell_angstrom": [10.5, 10.5, 29.0], "elements": "O Si O Si O O O Si O O Si Si O O Si Si O Si O Si O O O O O O Si O O Si Si O Si O O O O O O O O O Si O Si Si Si Si O O O O O O O O Si Si O O O O Si Si O O Si O O O O Si O O Hf O Hf O O O O O O O Hf Hf O Hf O O O O O O O O O O O Hf O Hf O O O Hf Hf O Hf O Hf O O O O Hf O O O O O Hf Hf Hf O Hf O Hf O O O O O Hf Hf O Hf Hf Hf O Hf O Hf O Mg Sr O Sr Mg Sr O O O Sr Sr O Sr O O O", "tags": "1001101011100111000101100011100111001000000110010111100010001011001111101211211111111112221221112222222121112221222121212221111122212112222111221111111111111111", "positions_angstrom": [[5.263, 1.308, 12.413], [8.084, 5.656, 6.746], [2.458, 1.23, 7.942], [1.595, 0.912, 12.519], [1.643, 7.243, 10.898], [4.621, 7.228, 5.651], [2.219, 3.141, 10.002], [8.967, 0.831, 7.33], [3.839, 7.302, 12.331], [4.291, 6.18, 10.052], [2.722, 3.568, 11.482], [7.81, 8.662, 6.947], [7.625, 8.585, 8.581], [8.223, 6.875, 10.612], [2.305, 6.656, 12.248], [6.573, 9.192, 9.671], [8.011, 5.58, 8.374], [2.859, 3.557, 5.913], [8.404, 7.239, 6.419], [7.698, 6.742, 12.137], [5.014, 1.647, 7.389], [9.704, 9.538, 11.063], [0.3, 4.907, 13.524], [6.356, 9.006, 6.315], [0.539, 3.223, 8.111], [4.599, 8.04, 8.114], [5.643, 2.592, 11.484], [9.504, 4.69, 10.758], [6.154, 6.279, 12.154], [5.016, 5.669, 6.065], [3.93, 6.607, 8.541], [7.366, 10.119, 10.73], [1.23, 7.385, 9.374], [2.408, 5.056, 11.968], [9.648, 1.973, 6.382], [4.716, 5.544, 7.643], [1.119, 0.601, 10.909], [10.43, 6.488, 9.098], [6.643, 5.344, 5.981], [5.637, 10.237, 8.904], [2.336, 6.854, 8.298], [2.965, 3.714, 7.524], [6.07, 1.26, 8.536], [9.433, 2.945, 12.615], [4.994, 6.976, 11.274], [10.417, 3.417, 6.592], [4.815, 8.59, 6.585], [8.345, 9.676, 11.963], [9.85, 0.458, 8.625], [6.943, 3.354, 11.876], [5.119, 10.424, 14.686], [1.965, 2.523, 12.475], [5.694, 8.247, 10.6], [3.967, 4.629, 5.318], [7.546, 1.38, 7.888], [0.984, 8.976, 9.19], [4.33, 1.027, 13.746], [3.644, 0.997, 6.8], [3.87, 9.921, 6.37], [9.304, 4.615, 6.361], [4.31, 3.488, 11.43], [1.226, 3.705, 5.609], [9.051, 5.864, 9.668], [9.635, 4.517, 12.536], [8.76, 9.914, 6.542], [3.258, 1.998, 5.553], [0.179, 10.162, 9.923], [2.989, 0.223, 13.07], [5.996, 2.13, 9.879], [8.47, 5.644, 13.024], [2.013, 0.995, 16.572], [2.073, 2.758, 8.477], [8.507, 8.737, 19.945], [3.262, 9.035, 21.86], [0.364, 0.039, 15.753], [10.262, 7.805, 18.175], [1.51, 7.921, 22.146], [1.264, 5.374, 19.355], [7.44, 0.628, 18.357], [1.674, 0.176, 19.554], [4.78, 0.187, 19.062], [1.488, 2.945, 20.091], [5.006, 6.813, 16.04], [1.446, 5.82, 16.457], [3.32, 9.47, 19.648], [5.002, 7.2, 17.911], [0.493, 0.591, 13.651], [10.261, 0.008, 23.248], [8.509, 4.105, 23.675], [5.008, 4.105, 23.682], [8.717, 5.478, 19.346], [8.512, 1.3, 23.624], [1.513, 9.359, 23.672], [5.031, 3.516, 19.968], [10.241, 0.266, 17.926], [3.585, 5.876, 18.548], [10.26, 9.035, 21.859], [8.509, 9.357, 23.674], [5.01, 6.548, 23.625], [3.262, 5.255, 23.251], [10.257, 1.258, 21.664], [3.262, 0.004, 23.251], [1.507, 6.549, 23.617], [10.19, 2.96, 18.141], [1.506, 1.301, 23.621], [10.424, 9.37, 19.449], [10.184, 4.163, 19.708], [10.134, 2.174, 15.718], [6.761, 0.006, 23.251], [3.263, 3.785, 21.86], [8.509, 2.67, 22.149], [7.113, 3.281, 17.682], [6.756, 3.786, 21.861], [3.262, 1.258, 21.669], [5.011, 9.356, 23.678], [3.136, 4.206, 19.537], [6.755, 6.509, 21.669], [3.226, 8.406, 17.908], [6.758, 9.037, 21.859], [1.544, 8.193, 20.013], [10.26, 6.508, 21.664], [8.509, 7.921, 22.148], [6.759, 5.254, 23.253], [1.693, 6.846, 18.031], [7.969, 8.254, 12.708], [8.262, 7.078, 18.18], [8.472, 3.023, 20.132], [6.914, 4.141, 19.424], [1.513, 4.107, 23.674], [3.262, 6.508, 21.667], [5.014, 1.299, 23.627], [4.997, 8.271, 20.043], [8.512, 6.546, 23.618], [1.321, 1.716, 18.29], [8.544, 1.747, 17.032], [10.261, 3.783, 21.859], [5.01, 7.918, 22.15], [1.512, 2.67, 22.147], [10.261, 5.255, 23.248], [8.38, 6.409, 16.406], [6.622, 9.823, 19.502], [6.429, 5.858, 18.422], [5.009, 2.668, 22.151], [6.759, 1.26, 21.667], [7.109, 0.145, 14.729], [1.666, 3.57, 15.178], [7.373, 2.018, 15.394], [8.55, 2.32, 10.564], [9.124, 1.754, 14.069], [3.369, 8.373, 14.882], [2.961, 3.023, 17.977], [1.696, 7.236, 13.555], [6.69, 8.467, 18.002], [10.323, 6.896, 14.964], [6.702, 4.882, 15.744], [3.954, 2.305, 14.642], [4.787, 1.58, 16.943], [8.821, 10.396, 15.74], [1.129, 8.783, 15.818], [8.196, 0.324, 13.035]]}, "structure_after_r2SCAN": {"cell_angstrom": [10.5, 10.5, 29.0], "elements": "O Si O Si O O O Si O O Si Si O O Si Si O Si O Si O O O O O O Si O O Si Si O Si O O O O O O O O O Si O Si Si Si Si O O O O O O O O Si Si O O O O Si Si O O Si O O O O Si O O Hf O Hf O O O O O O O Hf Hf O Hf O O O O O O O O O O O Hf O Hf O O O Hf Hf O Hf O Hf O O O O Hf O O O O O Hf Hf Hf O Hf O Hf O O O O O Hf Hf O Hf Hf Hf O Hf O Hf O Mg Sr O Sr Mg Sr O O O Sr Sr O Sr O O O", "tags": "1001101011100111000101100011100111001000000110010111100010001011001111101211211111111112221221112222222121112221222121212221111122212112222111221111111111111111", "positions_angstrom": [[5.438, 1.378, 12.344], [8.084, 5.656, 6.746], [2.458, 1.23, 7.942], [1.668, 0.964, 12.396], [1.63, 7.139, 10.876], [4.621, 7.228, 5.651], [2.199, 3.274, 9.975], [8.967, 0.831, 7.33], [3.803, 7.436, 12.278], [4.318, 6.198, 10.047], [2.758, 3.645, 11.46], [7.81, 8.662, 6.947], [7.625, 8.585, 8.581], [8.218, 6.89, 10.586], [2.288, 6.705, 12.284], [6.577, 9.196, 9.658], [8.011, 5.58, 8.374], [2.859, 3.557, 5.913], [8.404, 7.239, 6.419], [7.676, 6.783, 12.104], [5.014, 1.647, 7.389], [9.775, 9.52, 11.036], [0.402, 5.192, 13.081], [6.356, 9.006, 6.315], [0.539, 3.223, 8.111], [4.599, 8.04, 8.114], [5.712, 2.677, 11.411], [9.448, 4.657, 10.654], [6.128, 6.34, 12.165], [5.016, 5.669, 6.065], [3.93, 6.607, 8.541], [7.427, 10.12, 10.654], [1.228, 7.381, 9.373], [2.674, 5.114, 12.099], [9.648, 1.973, 6.382], [4.716, 5.544, 7.643], [1.163, 0.668, 10.797], [10.43, 6.488, 9.098], [6.643, 5.344, 5.981], [5.637, 10.237, 8.904], [2.336, 6.854, 8.298], [2.965, 3.714, 7.524], [6.07, 1.26, 8.536], [9.528, 3.038, 12.633], [4.965, 7.028, 11.279], [10.417, 3.417, 6.592], [4.815, 8.59, 6.585], [8.402, 9.699, 11.89], [9.85, 0.458, 8.625], [6.974, 3.509, 11.777], [5.166, 10.583, 14.591], [1.94, 2.594, 12.406], [5.706, 8.273, 10.599], [3.967, 4.629, 5.318], [7.546, 1.38, 7.888], [0.984, 8.976, 9.19], [4.419, 1.162, 13.618], [3.644, 0.997, 6.8], [3.87, 9.921, 6.37], [9.304, 4.615, 6.361], [4.321, 3.442, 11.31], [1.226, 3.705, 5.609], [9.037, 5.876, 9.636], [9.638, 4.595, 12.371], [8.76, 9.914, 6.542], [3.258, 1.998, 5.553], [0.206, 10.182, 9.889], [3.111, 0.356, 12.886], [6.06, 2.16, 9.844], [8.445, 5.652, 12.947], [2.093, 0.73, 16.374], [2.073, 2.758, 8.477], [8.295, 8.809, 19.502], [3.072, 9.03, 21.339], [0.352, -0.085, 15.559], [10.012, 7.831, 17.84], [1.32, 7.916, 21.624], [1.073, 5.49, 18.872], [7.198, 0.663, 17.847], [1.481, 0.261, 19.087], [4.634, 0.29, 18.747], [1.297, 3.0, 19.567], [4.844, 6.866, 15.584], [1.188, 5.81, 16.068], [3.124, 9.577, 19.166], [4.838, 7.24, 17.467], [0.576, 0.494, 13.467], [10.071, 0.003, 22.727], [8.319, 4.101, 23.153], [4.818, 4.1, 23.16], [8.475, 5.559, 18.973], [8.322, 1.295, 23.102], [1.322, 9.355, 23.151], [4.802, 3.558, 19.418], [10.003, 0.364, 17.609], [3.367, 5.973, 18.038], [10.07, 9.031, 21.338], [8.319, 9.353, 23.153], [4.82, 6.544, 23.103], [3.072, 5.25, 22.729], [10.067, 1.254, 21.142], [3.072, -0.0, 22.73], [1.317, 6.545, 23.096], [9.97, 3.16, 17.697], [1.316, 1.296, 23.099], [10.245, 9.429, 19.067], [10.011, 4.328, 19.273], [10.424, 2.038, 15.629], [6.57, 0.001, 22.729], [3.073, 3.781, 21.338], [8.318, 2.665, 21.627], [6.906, 3.331, 17.281], [6.566, 3.782, 21.34], [3.072, 1.254, 21.147], [4.821, 9.352, 23.156], [2.894, 4.329, 19.03], [6.565, 6.504, 21.147], [3.159, 8.519, 17.43], [6.568, 9.032, 21.337], [1.396, 8.255, 19.508], [10.07, 6.503, 21.143], [8.319, 7.916, 21.627], [6.569, 5.25, 22.731], [1.5, 7.042, 17.48], [7.994, 8.3, 12.663], [8.058, 7.135, 17.754], [8.29, 3.04, 19.618], [6.722, 4.219, 19.019], [1.323, 4.103, 23.153], [3.071, 6.504, 21.145], [4.824, 1.295, 23.105], [4.828, 8.32, 19.544], [8.322, 6.542, 23.097], [1.129, 1.827, 17.755], [8.471, 1.869, 16.862], [10.071, 3.779, 21.338], [4.82, 7.914, 21.628], [1.322, 2.665, 21.626], [10.071, 5.251, 22.726], [8.202, 6.439, 15.995], [6.433, 9.841, 19.068], [6.236, 5.891, 17.968], [4.819, 2.664, 21.63], [6.569, 1.256, 21.145], [7.145, 0.272, 14.522], [1.75, 3.758, 14.911], [7.62, 2.137, 15.075], [8.579, 2.225, 10.666], [9.298, 1.728, 13.994], [3.37, 8.662, 14.737], [2.693, 3.201, 17.403], [1.68, 7.47, 13.498], [6.515, 8.524, 17.532], [10.148, 6.987, 14.647], [6.542, 4.906, 15.294], [4.035, 2.487, 14.428], [4.749, 1.772, 16.83], [8.88, 10.329, 15.317], [1.037, 8.61, 15.901], [8.274, 0.472, 12.803]]}, "run_times": ["melt and quench of 2 cells with the learned potential PET-MAD, 64 runs (160 atoms): 2,063 to 6,401 s each on 4 vCPUs (AMD EPYC, Intel Xeon).", "r²SCAN relaxation, 127 runs (160 atoms): 87 to 799 s each on 16 vCPUs (AMD EPYC, Intel Xeon).", "HSE06 single point, 4 runs (160 atoms): 402 to 529 s each on 16 vCPUs (AMD EPYC)."]}